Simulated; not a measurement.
{"material": "amorphous Si₈₄B₁₆ oxynitride with 83% N", "family": "silicate glasses and oxynitrides", "design": {"base": "Si", "second": "B", "second_percent": 16, "third": null, "third_percent": 0, "fourth": null, "fourth_percent": 0, "nitrogen": 83}, "nominal_atomic_percent": {"B": 6.79, "N": 47.78, "O": 9.79, "Si": 35.64}, "method": "One cell of this glass, which learned potentials quenched from the melt and DFT then relaxed. One cell's values scatter about the glass's. Springs kept the hot anions from pairing. So fast a quench leaves more disorder than a real glass has, and the composition may really crystallise or unmix. VASP then calculated the cells in r²SCAN+rVV10 at one k-point, without spin. A cell counts as relaxed if no force is over 0.15 eV/Å. A learned potential proposes how the ions follow a strain or a field, and directions in which it slides are pinned. That can leave one cell's modulus a fifth too high. The moduli are Voigt's averages, an upper bound. Neighbours are counted within 1.32 times the cation's usual distance to its three nearest anions, and their means are over the cations. The mean bond length averages each kind of bond's median. The formation energy is from the elements' crystals and molecules, whose runs had their own cutoff and k-meshes, with no correction. The electrons' responses are plain r²SCAN's. The spectrum is of independent electrons on a finer mesh, with the empty bands raised by HSE06's shift. Tauc's line is fitted where α is 30,000 to 200,000 per cm, and no gap is given where it ends well below the cells' lowest transitions. The index is at 633 nm, from ε∞ in a finite field, with that spectrum's dispersion.", "check_against_measurements": {"summary": "Against measurements on dense films and bulk glasses of oxides and oxynitrides, this method's mean error, and its root-mean-square error in a change, were: density 1% low and 5% (45 cases); Young's modulus 18% low and 21% (29 cases); index 1% high and 3% (34 cases); dielectric constant κ 3% low and 37% (76 cases); Tauc gap 13% low and 23% (31 cases, and 1 with no value). Over amorphous materials of all sorts, they were 1% high and 2% for 50 bond lengths, and 1% high and 13% for 53 coordination numbers. No formation energy or thermal conductivity was compared.", "properties": {"density": {"bar": "met", "least_change_taken_as_resolved": "12%"}, "Young's modulus": {"bar": "missed, with an error in a change of 21% (23% among films), against a bar of 11% and 64% for predicting no change", "least_change_taken_as_resolved": "26%"}, "refractive index": {"bar": "missed, with an error in a change of 4.1% among films, against a bar of 3.5% and 19% for predicting no change", "least_change_taken_as_resolved": "7%"}, "dielectric constant κ": {"bar": "missed, with an error in a change of 37% (45% among films), against a bar of 15% and 90% for predicting no change", "least_change_taken_as_resolved": "45%"}, "Tauc gap": {"bar": "missed, with an error in a change of 23%, against a bar of 9% and 39% for predicting no change", "least_change_taken_as_resolved": "26%"}, "mean bond length": {"bar": "missed, with an error in a change of 2.7% among films, against a bar of 2% and 22% for predicting no change", "least_change_taken_as_resolved": "4%"}, "mean coordination number": {"bar": "missed, with an error in a change of 13% (15% among films), against a bar of 10% and 69% for predicting no change", "least_change_taken_as_resolved": "17%"}}}, "caution": "Some of these results are doubtful; see the notes after them.", "atoms_in_the_cell": {"B": 6, "N": 48, "O": 9, "Si": 36}, "density_g_per_cm3": 2.95, "youngs_modulus_gpa": 226.452, "mean_coordination": 3.929, "mean_bond_length_angstrom": 1.704, "formation_energy_ev_per_atom": -1.248, "bulk_modulus_gpa": 143.145, "shear_modulus_gpa": 91.582, "failures": [], "structure_from_the_learned_potential": {"cubic_cell_side_angstrom": 10.229, "positions_angstrom": {"B": [[3.077, 7.225, 2.228], [3.943, 8.758, 4.013], [5.69, 8.038, 2.207], [3.032, 9.273, 2.433], [9.576, 9.543, 1.631], [0.64, 0.753, 4.385]], "N": [[3.949, 2.505, 2.711], [5.919, 9.378, 1.486], [6.079, 6.709, 5.774], [6.765, 7.249, 8.707], [7.656, 2.302, 8.4], [6.268, 4.259, 7.016], [6.384, 1.407, 3.1], [9.3, 6.002, 6.952], [3.758, 8.08, 5.224], [8.847, 5.196, 9.243], [5.433, 4.294, 1.881], [7.201, 10.053, 9.128], [5.058, 1.527, 0.294], [4.211, 7.999, 2.714], [1.734, 8.824, 9.163], [7.247, 5.607, 3.971], [4.375, 2.448, 8.126], [8.006, 2.71, 5.548], [5.098, 4.078, 4.69], [10.1, 3.294, 7.504], [9.376, 8.057, 8.774], [1.399, 1.574, 3.425], [3.217, 10.125, 6.988], [3.553, 7.445, 7.547], [0.272, 9.593, 4.352], [0.535, 6.674, 4.266], [3.43, 10.051, 3.7], [3.249, 2.22, 5.438], [0.998, 4.419, 2.295], [7.221, 2.534, 0.776], [4.435, 5.303, 9.226], [0.995, 8.007, 6.631], [1.997, 8.143, 2.481], [2.852, 4.782, 4.124], [0.287, 3.887, 4.655], [4.617, 9.262, 9.362], [8.457, 0.17, 1.744], [9.588, 2.782, 0.131], [2.704, 3.457, 0.146], [3.178, 5.985, 1.402], [2.479, 0.912, 9.392], [9.931, 0.608, 8.874], [1.334, 5.962, 8.564], [5.875, 1.498, 6.124], [5.937, 6.674, 1.486], [8.632, 7.911, 5.216], [3.453, 4.715, 6.982], [6.664, 8.368, 3.376]], "O": [[0.042, 1.39, 5.471], [9.221, 2.508, 2.749], [8.687, 9.962, 6.823], [8.129, 4.92, 1.553], [5.742, 8.986, 7.013], [9.576, 8.293, 2.213], [7.875, 0.184, 4.46], [3.216, 9.981, 1.271], [0.49, 10.081, 1.067]], "Si": [[6.93, 1.547, 4.73], [3.14, 9.688, 8.655], [4.698, 10.031, 0.625], [3.518, 3.951, 5.488], [8.767, 9.663, 8.42], [1.183, 5.155, 3.914], [3.482, 2.22, 9.627], [8.429, 4.082, 0.219], [9.722, 2.915, 5.805], [4.23, 4.109, 3.223], [6.936, 2.683, 6.896], [7.002, 9.962, 2.686], [5.574, 2.384, 1.863], [6.735, 1.451, 9.617], [8.706, 1.824, 1.382], [6.803, 5.443, 2.328], [1.057, 0.067, 9.794], [7.197, 7.274, 4.548], [10.121, 4.969, 8.047], [9.994, 7.044, 5.792], [2.161, 4.602, 1.098], [0.471, 2.992, 3.158], [3.061, 5.923, 8.148], [8.997, 9.553, 5.3], [2.641, 8.535, 6.426], [6.111, 8.772, 8.622], [4.776, 5.668, 0.681], [4.927, 7.697, 6.448], [6.252, 5.073, 5.388], [0.785, 7.69, 8.354], [4.807, 4.169, 7.931], [0.55, 8.154, 3.322], [4.175, 1.378, 6.641], [9.416, 2.223, 8.716], [3.087, 1.498, 3.813], [8.278, 6.702, 8.458]]}}, "structure_relaxed_by_dft": {"cubic_cell_side_angstrom": 10.212, "positions_angstrom": {"B": [[3.079, 7.208, 2.229], [3.938, 8.753, 4.016], [5.679, 8.036, 2.226], [3.004, 9.259, 2.44], [9.549, 9.527, 1.608], [0.646, 0.742, 4.344]], "N": [[3.95, 2.512, 2.698], [5.908, 9.37, 1.497], [6.076, 6.69, 5.788], [6.74, 7.221, 8.703], [7.652, 2.294, 8.383], [6.26, 4.244, 7.004], [6.381, 1.419, 3.087], [9.283, 6.004, 6.95], [3.773, 8.073, 5.224], [8.829, 5.176, 9.224], [5.456, 4.281, 1.885], [7.178, 10.041, 9.114], [5.043, 1.526, 0.298], [4.208, 7.976, 2.727], [1.72, 8.811, 9.138], [7.244, 5.605, 3.983], [4.408, 2.42, 8.125], [7.996, 2.705, 5.534], [5.078, 4.106, 4.681], [10.088, 3.282, 7.485], [9.35, 8.049, 8.758], [1.387, 1.58, 3.39], [3.204, 10.112, 6.973], [3.539, 7.42, 7.536], [0.285, 9.565, 4.322], [0.509, 6.655, 4.244], [3.403, 10.04, 3.709], [3.241, 2.225, 5.427], [0.984, 4.411, 2.278], [7.196, 2.551, 0.765], [4.448, 5.286, 9.223], [0.996, 7.979, 6.61], [1.987, 8.111, 2.467], [2.84, 4.797, 4.119], [0.282, 3.878, 4.647], [4.606, 9.239, 9.352], [8.438, 0.174, 1.723], [9.577, 2.773, 0.139], [2.709, 3.461, 0.122], [3.183, 5.965, 1.395], [2.474, 0.907, 9.379], [9.914, 0.605, 8.864], [1.328, 5.943, 8.54], [5.866, 1.491, 6.1], [5.932, 6.67, 1.512], [8.62, 7.918, 5.212], [3.448, 4.684, 6.991], [6.647, 8.373, 3.398]], "O": [[0.032, 1.367, 5.439], [9.17, 2.515, 2.756], [8.663, 9.962, 6.811], [8.13, 4.93, 1.555], [5.745, 8.971, 7.008], [9.54, 8.266, 2.179], [7.881, 0.194, 4.432], [3.208, 9.952, 1.274], [0.495, 10.071, 1.073]], "Si": [[6.923, 1.549, 4.714], [3.133, 9.665, 8.638], [4.687, 10.01, 0.63], [3.503, 3.954, 5.479], [8.744, 9.653, 8.407], [1.172, 5.142, 3.897], [3.482, 2.206, 9.617], [8.425, 4.078, 0.231], [9.709, 2.901, 5.792], [4.223, 4.118, 3.211], [6.924, 2.669, 6.884], [6.998, 9.952, 2.691], [5.565, 2.39, 1.854], [6.71, 1.453, 9.585], [8.679, 1.829, 1.378], [6.81, 5.444, 2.341], [1.055, 0.066, 9.781], [7.182, 7.276, 4.566], [10.103, 4.953, 8.029], [9.972, 7.037, 5.775], [2.165, 4.588, 1.098], [0.448, 2.989, 3.142], [3.059, 5.9, 8.147], [9.007, 9.56, 5.291], [2.637, 8.515, 6.41], [6.101, 8.752, 8.619], [4.788, 5.656, 0.692], [4.924, 7.677, 6.451], [6.249, 5.06, 5.391], [0.774, 7.671, 8.336], [4.812, 4.147, 7.929], [0.53, 8.125, 3.29], [4.166, 1.369, 6.624], [9.404, 2.219, 8.705], [3.074, 1.501, 3.798], [8.259, 6.69, 8.454]]}}, "notes_on_the_results": {"known_limit": "Over the 6 cells of amorphous Si₈₄B₁₆ oxynitride with 83% N, 3 of the 40 B atoms have only two neighbours. The learned potential's fast quench often leaves such atoms, so boron's coordination here, and the properties that depend on it, needn't be a real glass's."}, "run_times": ["melt and quench on the learned potential PET-MAD-S 1.6 (with VASP's single points, to correct its pressure), 6 runs (97 to 101 atoms): 5,045 to 7,434 s each on 4 vCPUs (AMD EPYC, Intel Xeon).", "r²SCAN+rVV10 relaxation in VASP, 6 runs (97 to 101 atoms): 159 to 743 s each on 16 vCPUs (AMD EPYC, Intel Xeon).", "r²SCAN response to a field in VASP, 4 runs (97 to 101 atoms): 464 to 848 s each on 16 vCPUs (AMD EPYC, Intel Xeon).", "r²SCAN+rVV10 force constants in VASP, 4 runs (97 to 101 atoms): 328 to 3,524 s each on 16 vCPUs (AMD EPYC, Intel Xeon).", "r²SCAN+rVV10 elastic constants in VASP, 6 runs (97 to 101 atoms): 611 to 1,071 s each on 16 vCPUs (AMD EPYC).", "HSE06 levels in VASP, 4 runs (97 to 101 atoms): 94 to 154 s each on 16 vCPUs (AMD EPYC).", "r²SCAN optical spectrum in VASP, 4 runs (97 to 101 atoms): 221 to 496 s each on 16 vCPUs (AMD EPYC, Intel Xeon)."]}